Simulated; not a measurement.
{"formula": "Ba3(CN2)2", "space_group": "Immm", "property": "relaxed structure and formation energy", "method": {"name": "r²SCAN", "program": "dft", "known_error": "On compounds other than oxides and halides in our tests, it missed measured formation enthalpies by 0.06 eV per atom and volumes by 1.6% on average. Its competing phases and elements may have used any of our builds. Put on one zero, their energies agreed within 0.13 meV per atom in nine of ten, but about one magnetic run in fifty ended in another state."}, "notes": ["A learned potential took the relaxation's first steps, and DFT finished it. No distortion of lower symmetry was looked for, except any that an order of spins or orbitals brings, so the crystal may be unstable against one.", "The hull is built from a list of measured and predicted phases of these elements, in the same method. Most of those were relaxed by a learned potential and then loosely by DFT, which in a few left the potential's cell as it was.", "The states at the Fermi level are averaged over about 0.1 eV.", "A label such as Ba1 counts that element's sites, in the structure's order.", "The formation energy is relative to bcc Ba, graphite and N₂ molecules.", "Our list of phases has no other structure of this formula, so none was compared."], "caution": "Some of these results are doubtful; see the notes after them.", "values": {"formation_energy_eV_per_atom": -0.801, "energy_above_hull_meV_per_atom": 37, "cohesive_energy_eV_per_atom": 5.3, "band_gap_eV": 0.0, "states_at_fermi_level_per_eV_per_atom": 0.12, "unenhanced_sommerfeld_coefficient_mJ_per_K2_per_mol_of_atoms": 0.28, "density_g_per_cm3": 4.75, "volume_Å3_per_atom": 19.12, "magnetic_order": "none", "dimensions_of_bonding": 3, "is_polar": false, "nearest_neighbours_Å": {"C–N": 1.25, "Ba–C": 2.84, "Ba–N": 2.9}, "neighbours": {"Ba1": "4 C at 2.84 Å and 8 N at 3.03 Å", "Ba2": "6 N (2 at 2.90 and 4 at 2.92 Å) [BaN₆ trigonal prism]", "C": "2 N at 1.25 Å (169° apart) and 2 Ba at 2.84 Å", "N": "1 C at 1.25 Å and 5 Ba (1 at 2.90, 2 at 2.92 and 2 at 3.03 Å)"}, "lowest_mixture_of_other_formulas": [{"formula": "BaCN2", "space_group": "I4/mcm", "share_of_atoms": 0.81, "formation_energy_eV_per_atom": -0.941, "structure_is_from": "our own calculations"}, {"formula": "Ba3N", "space_group": "P6_3/mcm", "share_of_atoms": 0.157, "formation_energy_eV_per_atom": -0.453, "structure_is_from": "the Materials Project"}, {"formula": "Ba2C3", "space_group": "C2/m", "share_of_atoms": 0.033, "formation_energy_eV_per_atom": -0.136, "structure_is_from": "our own calculations"}], "energy_above_that_mixture_meV_per_atom": 37}, "structure": {"cell": {"a": 4.163, "b": 7.116, "c": 11.616}, "sites": [["Ba", "2a", 0, 0, 0], ["Ba", "4j", 0.5, 0, 0.3018], ["C", "4h", 0, 0.2282, 0.5], ["N", "8l", 0, 0.2455, 0.3932]], "relaxed_in": "r²SCAN", "before_relaxation": {"source": "a calculated one from the Alexandria database", "space_group": "Immm", "cell": {"a": 4.2, "b": 7.216, "c": 11.718}, "sites": [["Ba", "2a", 0, 0, 0], ["Ba", "4j", 0.5, 0, 0.3007], ["C", "4h", 0, 0.229, 0.5], ["N", "8l", 0, 0.2454, 0.3932]]}}, "notes_on_the_results": {"notes": ["Through its 8 N, Ba1 shares faces with 2 Ba, edges with 8 Ba, and corners with 8 Ba. Through its 6 N, Ba2 shares edges with 10 Ba, and corners with 4 Ba (Ba–N–Ba 177°). That count leaves out C.", "No moments survive from a start with parallel spins.", "It has no gap, as the valence and conduction bands overlap, by at least 0.27 eV.", "Its bands, in r²SCAN, touch or overlap only slightly, and that functional can close a real gap."]}, "run_times": {"relaxation_and_ground_state": ["The learned potential PET-MAD, first guess at the structure, which DFT may not use (9 atoms): 11 s on 4 vCPUs (AMD EPYC).", "r²SCAN single point, 4 runs (9 atoms): from 8 s (192 k-points, light settings) to 13 s (192 k-points, spin-polarised, light settings) on 4 vCPUs, summing to 43 s.", "r²SCAN relaxation (9 atoms, 128 k-points, 7 steps): 16 s on 4 vCPUs (AMD EPYC).", "r²SCAN relaxation (9 atoms, 240 k-points, 4 steps): 8 s on 16 vCPUs (AMD EPYC).", "r²SCAN single point with band energies, 2 runs (9 atoms, 300 k-points): 8 s (bands at 233 k-points) and 13 s (bands at 756 k-points) on 16 vCPUs (AMD EPYC).", "r²SCAN single point with band energies, 2 runs (9 atoms, 300 k-points): 12 s (bands at 39 k-points) and 12 s (bands at 17 k-points) on 4 vCPUs (AMD EPYC).", "Together these used 14 vCPU-minutes."]}}